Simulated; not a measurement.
{"formula": "SrLaPd5Ge2", "space_group": "P4/mmm", "property": "optical response and colour of a metal", "method": {"name": "r²SCAN", "program": "dft", "known_error": "In our tests on 21 metals, its reflectance near 633 nm missed the measured one by 4 percentage points in the median, but by 19 to 28 in copper, TiN and AuAl₂, and in an earlier test by 38 in VN."}, "notes": ["The spectrum is that of independent particles, without local fields or spin–orbit coupling. The free electrons' damping isn't calculated, but taken as 0.1 eV. The transitions between bands are smeared by 0.1 eV, and their lifetimes, which would smooth peaks and dips, are left out.", "A reflectance is a flat surface's at normal incidence, and the colour is that of its mirror reflection in daylight. They and ε are means over polarisations. The film is free-standing and has that mean ε, and the sunlight is AM1.5G. The sphere is far smaller than the wavelength, and a value for a range is a mean over photon energy. The dip is the lowest clear local minimum from 390 to 750 nm, and its place is only rough.", "r²SCAN misplaces the f levels of La, so the transitions from or to them are unreliable.", "The lowest plasmon is taken as the first energy at which ε₁ rises through zero with an ε₂ under 2, or under 5 if that zero is sharp. The strongest peak of energy loss can lie far higher. Over 8 eV ε₁ often grazes zero, so the plasmon can be many eV wide, and another zero could have counted. Its energy hasn't been tested against measurement."], "structure": {"cell": {"a": 4.44, "c": 8.808}, "sites": [["Sr", "1a", 0, 0, 0], ["La", "1b", 0, 0, 0.5], ["Pd", "1c", 0.5, 0.5, 0], ["Pd", "4i", 0, 0.5, 0.2306], ["Ge", "2h", 0.5, 0.5, 0.3517]], "relaxed_in": "r²SCAN", "starting_structure": "a calculated one from the Alexandria database"}, "values": {"unscreened_plasma_energy_of_free_electrons_eV": 4.66, "least_unscreened_plasma_energy_over_polarisations_eV": 4.37, "polarisation_of_plasmon_and_onset": "none, as they are those of the mean ε", "lowest_plasmon_eV": 11.37, "interband_onset_eV": null, "reflectance_percent": {"450 nm": 41, "550 nm": 49, "633 nm": 55, "650 nm": 56}, "permittivity_at_633_nm": {"ε1": -4.5, "ε2": 14}, "dip_in_reflectance": {"wavelength_nm": 460, "reflectance_percent": 41}, "interband_ε2": {"0.5 eV": 37, "0.75 eV": 20, "1 eV": 17, "1.25 eV": 20, "1.5 eV": 17, "2 eV": 13, "3 eV": 11, "5 eV": 7.3}, "plasmonic_quality_−ε1/ε2_at_633_nm": 0.33, "colour_CIELAB": {"L*": 76, "a*": 1, "b*": 8, "C*": 8}, "sunlight_absorbed_by_an_opaque_piece_percent": 43, "daylight_through_a_10_nm_film_percent": 35, "width_of_hyperbolic_range_eV": 0.0, "absorption_of_a_small_sphere_in_water_um2_per_um3": {"400 to 700 nm": 21, "700 to 1350 nm": 7.4}, "mean_interband_ε2_from_800_to_2500_nm": 21}, "ground_state": {"method": "r²SCAN", "program": "dft", "energy_above_hull_meV_per_atom": 78, "magnetic_order": "none"}, "notes_on_the_results": {"notes": ["The free electrons' plasma energy is 4.66 eV (4.8 across c and 4.4 along c). The mean ε₁ first rises through zero at 2.61 eV, but with an ε₂ of 9.7 that is too damped to count as a plasmon. The lowest zero that is sharp, or has little loss, is the plasmon at 11.37 eV.", "The mean ε₂ of the transitions between bands is already over 1 at 0.3 eV, the lowest energy that is looked at, so no onset is given. A clear window, in which it stays under 1 just above the plasmon, is looked for only where the plasmon lies under 5 eV.", "At 633 nm, depending on the polarisation, it reflects 53% across c and 59% along c, a contrast of 6 points.", "The absorption of a small sphere of it in water has no strong, clear peak between 0.5 and 5 eV, but rises to 63 μm² per μm³ by 5 eV. The sphere's plasmon needs ε₁ near −3.5 and a small ε₂.", "From 6.14 eV to 7.13 eV, ε₁ is negative for one polarisation and positive for another, and that is the widest of several such stretches. But to count as hyperbolic it has to be larger in size than ε₂ in both, and no such range is 0.05 eV wide. Within that stretch it comes nearest at 6.52 eV, where ε is 0.59 + 4.7i across c and −0.75 + 4.7i along c."]}, "run_times": {"this_property": ["r²SCAN single point with independent-particle optics (9 atoms, 384 k-points, 192-point k-mesh for the optics, 164 bands, k·p interpolation between the k-points): 1.8 min on 4 vCPUs (AMD EPYC)."]}}